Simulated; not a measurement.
{"formula": "YAgSe2", "space_group": "P2_12_12_1", "property": "point defect", "of": {"defect": "N on Se's site", "site": ["Se", "4a", 0.2349, 0.991, 0.5258]}, "method": {"name": "HSE06 supercell at one k-point, with the atoms held where r²SCAN left them after a search in PBEsol, and corrected for its size", "program": "VASP 6.6.1, with our DFT code for the band gap and the permittivities, and pydefect 0.10.1 for the correction"}, "notes": ["Only the nearest neighbours are listed, so longer bonds may be left out.", "A shallow level's depth isn't the hybrid's own, since the model takes its mass and permittivity from the study in r²SCAN.", "The remaining notes are on the crystal's structure and ground state.", "A real form can lie above another if it is made at high pressure or temperature. DFT can also misrank two forms, as r²SCAN puts rutile above anatase, and hcp Co above bcc.", "r²SCAN puts Cu's and Ag's filled d levels too high, so such a compound's gap is typically 0.6 to 1.1 eV too narrow, and can close."], "caution": "Some of these results are doubtful; see the notes after them.", "structure": {"cell": {"a": 4.243, "b": 6.821, "c": 13.787}, "sites": [["Ag", "4a", 0.005, 0.2051, 0.3743], ["Y", "4a", 0.2302, 0.7055, 0.3725], ["Se", "4a", 0.2305, 0.5905, 0.7262], ["Se", "4a", 0.2349, 0.991, 0.5258]], "relaxed_in": "r²SCAN", "starting_structure": "a calculated one from the Materials Project"}, "values": {"host_band_gap_eV": 2.06, "stable_charges": [0, -1], "transition_levels": [{"charges": "0/-1", "above_valence_band_eV": 0.03, "below_conduction_band_eV": 2.03, "kind": "shallow acceptor"}]}, "ground_state": {"method": "r²SCAN", "program": "our DFT code", "energy_above_hull_meV_per_atom": 10, "magnetic_order": "none"}, "notes_on_the_results": {"notes": ["Charges from +1 to −1 were calculated, in a supercell of 64 atoms whose images lie 10.9 Å apart. There, at one mean-value k-point, away from Γ, VASP relaxed ten defect structures with PBEsol, and then, with r²SCAN, the best at each charge that the defect held. A relaxation stops, often at its first step in the second functional, once it is predicted to gain under 4 meV more in the first or 8 meV in the second, and that gain is counted. One that runs out of steps may have up to 50 meV left. The size correction (after Kumagai and Oba) uses a static permittivity of 14.6 to 17.3 by axis. Of two sites it is on the one that is lowest at a charge of −1, by 0.57 eV in PBEsol. Its other charges were started only there, and on another site its levels may differ.", "VASP then ran HSE06 on two of the defect's structures and on the perfect cell, with the atoms held. Those are the states that were stable in r²SCAN or might become so, and the hybrid hasn't tested any other charge. The valence-band top is the perfect cell's highest level, moved by r²SCAN's step from its k-point to the true top, and the gap of 2.1 eV is HSE06's by our DFT code.", "As the Fermi level rises through the gap, the defect's charge goes from 0 to −1. (0/−1) is shallow: no deeper state of its hole was found, and a hydrogen-like model with a calculated band mass of 0.57 free-electron masses binds it by roughly 0.03 eV. No positive state was found to be stable in the gap.", "Counting from the valence-band top, the study from r²SCAN's energies, in the same gap, has (0/−1) shallow, about 0.03 eV from the valence-band top by a hydrogen-like model.", "At a charge of −1, it has 1 Ag at 2.16 Å and 3 Y at 2.23 Å, where Se had 2 Ag at 2.73 Å and 3 Y at 2.86 to 2.89 Å (of which 1 Ag is now 3.73 Å away), and lies 0.7 Å off the site, and one Ag atom has moved 1.9 Å towards the defect's site.", "In HSE06 some of the charge is in a band at a charge of 0, so that state is left out.", "These further numbers aren't settled. A state at a charge of 0 isn't counted, since some of the charge is in a band. If it is counted, then by HSE06's own states, at 0 and −1, (0/−1) lies 0.11 eV inside the valence band. The energy of so spread a hole depends on the cell. At its one k-point, the perfect crystal's highest filled level lies 0.26 eV below the valence-band top, and the hole gains up to 0.08 eV by exchange with itself.", "The remaining notes are on the crystal's structure and ground state.", "The crystal lies 10 meV per atom above another structure of this formula, one built by analogy with a form of YAgTe₂, in space group P-42_1m."], "on_the_method": {"known_error": "Only two deep acceptors' levels were checked, which were 0.06 and 0.13 eV deeper than measured."}}, "run_times": {"this_property": ["Our DFT code, r²SCAN single point (16 atoms, 24 k-points): 18 s on 4 vCPUs (AMD EPYC).", "Our DFT code, HSE06 single point with band energies (16 atoms, 24 k-points, bands at 2 k-points): 3.4 min on 16 vCPUs (AMD EPYC).", "Our DFT code, r²SCAN single point with band energies (16 atoms, 64 k-points, bands at 4 k-points): 32 s on 4 vCPUs (AMD EPYC).", "Our DFT code, r²SCAN DFPT Γ-point phonons, permittivity and Born charges with their ground state (16 atoms, 48 k-points, further k-points of its own for the field's response): 3.0 min on 16 vCPUs (AMD EPYC).", "pydefect, finite-size charge corrections, 10 runs: 2 to 3 s each on 4 vCPUs (AMD EPYC), summing to 25 s.", "Its runs, timed or not, include those on the perfect crystal, and the semilocal search for the defect's structures."]}}